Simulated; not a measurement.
{"formula": "LiSi2As3", "space_group": "Cc", "property": "electric field gradients and quadrupole couplings", "method": {"name": "r²SCAN", "program": "dft", "known_error": "In our tests on 74 crystals, 83 quadrupole couplings of various elements lay typically 10% from the measured ones, and within 25% four times in five, though small ones can be far off."}, "notes": ["The gradients are for atoms at rest. Vzz is the tensor's principal value of largest size. A coupling is the size of eQVzz/h, for the isotope's tabulated quadrupole moment Q (Stone, IAEA, INDC(NDS)-0833, 2021). A site's number counts its element's sites in the structure's order."], "values": {"sites": {"Li": {"Vzz_1e21_V_per_m2": -0.065, "asymmetry": 0.57, "isotope": "7Li", "quadrupole_coupling_size_MHz": 0.063, "highest_NQR_line_MHz": 0.033}, "Si1": {"Vzz_1e21_V_per_m2": -2.0, "asymmetry": 0.39}, "Si2": {"Vzz_1e21_V_per_m2": -2.09, "asymmetry": 0.32}, "As1": {"Vzz_1e21_V_per_m2": -18.6, "asymmetry": 0.1, "Vzz_axis": "towards a neighbouring Li", "isotope": "75As", "quadrupole_coupling_size_MHz": 140, "highest_NQR_line_MHz": 69.9}, "As2": {"Vzz_1e21_V_per_m2": -20.8, "asymmetry": 0.78, "Vzz_axis": "at 85° to its shortest bond (to Si)", "isotope": "75As", "quadrupole_coupling_size_MHz": 157, "highest_NQR_line_MHz": 85.9}, "As3": {"Vzz_1e21_V_per_m2": -19.9, "asymmetry": 0.08, "Vzz_axis": "towards a neighbouring Li", "isotope": "75As", "quadrupole_coupling_size_MHz": 150, "highest_NQR_line_MHz": 75.1}}}, "structure": {"cell": {"a": 6.758, "b": 11.993, "c": 6.653, "beta": 107.92}, "sites": [["Li", "4a", 0, 0.0748, 0], ["Si", "4a", 0.0032, 0.2572, 0.5114], ["Si", "4a", 0.4757, 0.0862, 0.5086], ["As", "4a", 0.113, 0.4244, 0.3856], ["As", "4a", 0.12, 0.1009, 0.3817], ["As", "4a", 0.1243, 0.2542, 0.8923]], "relaxed_in": "r²SCAN", "starting_structure": "a calculated one from the Alexandria database"}, "ground_state": {"method": "r²SCAN", "program": "dft", "energy_above_hull_meV_per_atom": 32, "magnetic_order": "none"}, "notes_on_the_results": {"notes": ["By Löwdin's projections, As1's p orbital along the axis of Vzz holds 1.50 electrons, and the two across it 1.09 each on average; As2's p orbital along the axis of Vzz holds 1.64 electrons, and the two across it 1.17 each on average; As3's p orbital along the axis of Vzz holds 1.50 electrons, and the two across it 1.08 each on average. These counts move charge from anions to cations, so they compare only between sites with like neighbours, and to about 0.03 electron. In our tests such counts followed large changes of a gradient, but not always those of about 10%.", "The remaining notes are on the crystal's structure and ground state.", "At its size, the gap in r²SCAN is typically 20 to 40% too narrow, by our tests, and can be under half the real one."]}, "run_times": {"this_property": ["r²SCAN single point with electric field gradients (12 atoms, 180 k-points): 32 s on 4 vCPUs (Intel Xeon).", "r²SCAN single point (12 atoms, 180 k-points): 42 s on 4 vCPUs (Intel Xeon).", "Together these used 4.9 vCPU-minutes."]}}